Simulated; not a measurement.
{"formula": "ZrPd2Cu", "space_group": "Pmmn", "property": "plasma frequency and Fermi velocity", "method": {"name": "r²SCAN", "program": "The DFT code and BoltzTraP2 26.3.1", "known_error": "In our tests on 28 metals, its plasma frequencies missed the measured ones by 13% in the median and were mostly too high, most of all in the magnets Fe and FeSn, at 1.7 and 2.6 times the measured."}, "notes": ["BoltzTraP2 interpolated the bands from 288 irreducible k-points. The sums over the Fermi surface are at 300 K, without spin–orbit coupling. The plasma frequency is Drude's, unscreened. All electrons are taken to have one mean free path λ, which isn't calculated. Correlations that make electrons heavier are left out."], "values": {"plasma_frequency_eV": 4.8, "rms_fermi_velocity_1e5_m_per_s": 6.09, "resistivity_times_mean_free_path_1e-16_ohm_m2": 13.5, "lowest_plasma_frequency_eV": 3.63, "highest_plasma_frequency_eV": 5.32, "resistivity_times_mean_free_path_along_best_axis_1e-16_ohm_m2": 11.1, "resistivity_times_mean_free_path_along_worst_axis_1e-16_ohm_m2": 22.4}, "structure": {"origin_choice": 2, "cell": {"a": 4.591, "b": 5.566, "c": 4.865}, "sites": [["Zr", "2a", 0.25, 0.25, 0.1551], ["Pd", "4e", 0.25, 0.5001, 0.6726], ["Cu", "2b", 0.25, 0.75, 0.1902]], "relaxed_in": "r²SCAN", "starting_structure": "a calculated one from the Alexandria database"}, "ground_state": {"method": "r²SCAN", "program": "dft", "energy_above_hull_meV_per_atom": 24, "magnetic_order": "none"}, "notes_on_the_results": {"notes": ["The plasma frequency is 5.32 eV along a, 5.27 along b and 3.63 along c, with a root mean square of 4.80. On their own k-mesh, these sums have 0.37 states per eV and atom at the Fermi level.", "The resistivity times λ is 11.1 × 10⁻¹⁶ Ω m² along b, 11.5 along a and 22.4 along c, with a harmonic mean of 13.5."]}, "run_times": {"this_property": ["r²SCAN single point with band energies (8 atoms, 360 k-points, bands at 108 k-points): 16 s on 4 vCPUs (AMD EPYC).", "r²SCAN single point with band energies, 2 runs (8 atoms, 360 k-points): 8 s (bands at 288 k-points) and 12 s (bands at 320 k-points) on 16 vCPUs (AMD EPYC).", "BoltzTraP2, band interpolation and Boltzmann transport, 2 runs (8 atoms, 6 bands): 6 s (108 irreducible k-points) and 8 s (288 irreducible k-points) on 4 vCPUs (AMD EPYC).", "Together these used 7.3 vCPU-minutes."]}}